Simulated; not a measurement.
{"subject": "A step of wet etching: the Ge–Si bond of GeH(SiH₃)F–SiH₃, attacked in water by HO₂⁻, as an oxidant, with 3 further water molecules", "context": "The cluster is a free molecule that stands for one site of SiGe, with no lattice to hold it. The etchant is met in the SC-1 clean. Clusters and etchants are crossed systematically, so this needn't be a workable etch, and one step's rate isn't a film's etch rate.", "cluster_smiles": "[F][GeH:1]([SiH3])[SiH3:2]", "etchant_smiles": "[O-:3][OH:4]", "numbered_atoms": "1 is the centre, 2 leaves it, and 3 or an atom like it attacks, and parts from 4. Protons on N, O, S and halogens are free to move, so the names are of the starting forms.", "total_charge": -1, "method": {"search": "A learned potential (OrbMol-v2), with a correction for the solvent that we fitted to DFT, searched at random for the complexes, intermediates and saddles, with protons passing directly or by way of the other molecules. It kept only paths on which the named etchant breaks the named bond, though a water may bind the centre too, and which leave the cluster's other bonds whole. So an attack by another of the molecules, on another bond or on a capping group may be faster. Most of that search ran on a quicker network that we taught to copy the potential, which then refined the lowest. All structures are closed shells, so no path by way of radicals, or of the solid's own electrons and holes, was searched.", "structures_and_vibrations": "B3LYP-D4 in PySCF, in a C-PCM continuum of water with SMD's radii (but at least 2 Å for metals), then converged the lowest candidates, followed each saddle downhill to both its ends by relaxations in short steps, and gave the vibrations, by differences of its forces. Its basis is def2-SVP on H to F, and def2-TZVP on heavier atoms without the main groups' f functions, with diffuse functions on N, chalcogens and halogens. Every structure, vibration and energy here is from DFT or beyond. ", "energies": "Final energies are single points by PySCF, in the def2-TZVPD basis with density fitting, in SMD's continuum of water at 25 °C, with SMD18's radii for Br and I and at least 2 Å for each metal. Elements past Kr have def2's scalar-relativistic core potentials, and there is no other relativity, no spin–orbit coupling and no counterpoise correction. The second continuum is C-PCM, with 1.2 times the van der Waals radii (1.32 Å for H, and at least 2.4 Å for metals) and no surface tensions. The values in a vacuum are on the same structures. There most ions with two or more negative charges don't bind their last electrons, which only the basis holds in. CCSD(T) is a composite estimate of its basis limit in a vacuum, with ωB97M-V's solvation energy added: Hartree–Fock in quadruple zeta, MP2's correlation extrapolated from triple and quadruple zeta (both by PySCF), and Psi4's DLPNO-CCSD(T) less its local MP2 in triple zeta, with its normal cut-offs, but for a tight one on pairs and looser ones on triples. The bases are jun-cc-pV(n+d)Z for H, B to F and Al to Cl, cc-pwCVnZ for the d block, and aug-cc-pwCVnZ less its highest diffuse shell for the heavier p block, with core potentials from Cu on. The d block's outer cores and the heavier p block's d shells are correlated, and other cores are frozen. On 14 small reactions of ours, the local approximation was 0.014 eV (0.6% of their mean size) from canonical CCSD(T) on average, and at most 0.04 eV (3%), and bound every complex a little too weakly.", "charges_and_bond_orders": "Charges, Wiberg's bond orders (both in intrinsic atomic orbitals) and frontier levels are ωB97M-V's in SMD. Atoms are numbered by their lines in that point's own structure, and angles are in degrees.", "free_energies": "A free energy adds to each method's energy the zero-point and thermal terms of a rigid rotor and harmonic oscillator, with Grimme's free-rotor entropy for soft modes, at 1 mol/L. Each state is the lowest arrangement that was found for it, with no symmetry number or entropy of conformers, so values are for one bond. Changes of conformer and of hydrogen bonds, the moves of protons away from an intermediate's centre or within the reactants' and products' complexes, and a metal's uptake of water are all taken to be fast.", "barriers_and_rates": "The barrier is the largest rise in free energy along the path, from the separate reactants, their complex, or any intermediate that is reached before that rise's top. B3LYP-D4, with estimated thermal terms, judges which minima off the path are so reached. But where such a minimum seemed deep enough to raise the barrier, and its way in lay within about 30 kJ/mol of that top, ωB97M-V at 25 °C settles it for all methods. Every method's barrier is along the path that is lowest by ωB97M-V, which needn't be its own lowest. Rates are Eyring's, with no tunnelling or recrossing. The continuum is that of pure water at 25 °C at every temperature, which is a rough stand-in for a hot or concentrated bath, and its own entropy is counted in the energy. Bringing molecules together costs a gas's entropy here, so a barrier from the separate reactants probably grows too fast with temperature, by roughly 15 kJ/mol in 100 K, and these rates give no reliable activation energy."}, "known_errors": "These calculations missed their check against measurements, in every method. On 31 measured rates of molecules in water, ωB97M-V's barriers are 13 kJ/mol (17%) off on average, which is over a hundredfold in rate. It orders 49 of 53 clearly different pairs of molecules' rates rightly, but its differences are about as far off as the measured ones are large. Against 19 etch rates of Si, Ge and their compounds, each taken as one site's barrier, it's 27 kJ/mol (30%) off, and orders only 16 of 21 clear pairs rightly, so it doesn't predict selectivities. Its 22 activation energies are 30 kJ/mol (51%) too low on average. No molecule tested an oxidation, fluoride's attack on Si, or any bond of Si or Ge but Si–O, and nothing tested HfO₂, ZrO₂, a low-k film or any III–V compound but AlN. For bonds of Ge, ωB97M-V rightly makes SiGe slower than Si in TMAH, but with a barrier 40 kJ/mol (46%) too high. That of Ge in H₂O₂ is 57 (83%) too high, which wrongly makes it slower than Si there, though it really etches far faster. In our oxidations by peroxides, ωB97M-V is on average 14 kJ/mol (about 12% of the barrier) above CCSD(T) at 100 highest saddles whose O–O is over 1.7 Å, by up to 49, but on average level with it at 292 shorter ones. So a barrier with a long O–O is probably too high, and its choice between two mechanisms with unlike O–O lengths is unreliable. The products' complex is the lowest oxidised form that was found, which may lie further steps beyond the last saddle. In our own tests, three new searches in place of the one, with an earlier and less thorough way of following them up, moved 102 barriers by 4 kJ/mol (6%) on average, 13 of them by over 10, and by at most 26. Converging and vibrating the structures again in a triple-zeta basis on every atom moved 21 smaller cases' barriers by 1.2 kJ/mol (1.4%) on average, and by at most 4. The forces leave out the grid's response. Adding it, on a finer grid, moved 34 structures' free energies by 0.3 kJ/mol on average (0.4% of a typical barrier), and by at most 3.", "separate_reactants": {"about": "The zero of every level is the cluster alone at 1 mol/L, and the etchant together with its waters at 1 mol/L, each in the continuum. The etchant's waters are arranged as in a further search, for forms with fewer hydrogen bonds, whose softer vibrations lower the free energy. ", "cluster": {"centre": "Ge2", "centre's_charge": 0.55, "centre's_neighbours": [{"atoms": "Ge2–Si4", "group": "SiH₃, which leaves", "length_ang": 2.4, "bond_order": 0.97, "charge": 0.44}, {"atoms": "Ge2–F1", "group": "F", "length_ang": 1.828, "bond_order": 0.58, "charge": -0.61, "hydrogen_bonds_accepted": 0, "angle_from_the_leaving_atom": 104}, {"atoms": "Ge2–Si3", "group": "SiH₃", "length_ang": 2.4, "bond_order": 0.97, "charge": 0.44, "angle_from_the_leaving_atom": 118}, {"atoms": "Ge2–H5", "group": "H", "length_ang": 1.543, "bond_order": 0.94, "charge": -0.08, "angle_from_the_leaving_atom": 113}], "highest_filled_eV": -9.676, "lowest_empty_eV": 0.758}, "etchant_with_its_waters": {"molecules": "HO₂⁻ + 3 H₂O", "highest_filled_eV": -8.871, "imaginary_modes_counted_as_real_per_cm": ["54i"]}}, "mechanism": "oxidation in several steps", "lowest_path_found": [{"point": "the reactants' complex", "molecules": "GeSi₂H₇F + HO₂⁻ + 3 H₂O", "free_energy_at_25_C_kJ_per_mol": {"ωB97M-V": 24.4, "PBE0-D3(BJ)": 29.2, "r²SCAN-D4": 25.4, "LC-ωPBE-D3(BJ)": 27.8, "ωB97M-V in C-PCM": 23.9}, "energy_without_thermal_terms_by_ωB97M-V_kJ_per_mol": -39.0, "centre": "Ge2", "centre's_charge": 0.53, "centre's_neighbours": [{"atoms": "Ge2–Si4", "group": "SiH₃, which leaves", "length_ang": 2.391, "bond_order": 0.97, "charge": 0.44}, {"atoms": "Ge2–F1", "group": "F", "length_ang": 1.866, "bond_order": 0.51, "charge": -0.65, "hydrogen_bonds_accepted": 0, "angle_from_the_leaving_atom": 102}, {"atoms": "Ge2–Si3", "group": "SiH₃", "length_ang": 2.396, "bond_order": 0.97, "charge": 0.43, "angle_from_the_leaving_atom": 120}, {"atoms": "Ge2–H10", "group": "H", "length_ang": 1.537, "bond_order": 0.94, "charge": -0.08, "angle_from_the_leaving_atom": 116}]}, {"point": "held point 1", "what": "No lower saddle was found for this part, in which Ge2–O5 goes from 2.56 to 2.52 Å. In its place this is the structure relaxed with Ge2–O6 held apart, from which DFT falls to this part's other end when it's let go. But that descent doesn't close the held bond, and stops with those atoms still 3.36 Å apart.", "force_left_on_that_bond_eV_per_ang": 0.04, "free_energy_at_25_C_kJ_per_mol": {"ωB97M-V": 35.1, "PBE0-D3(BJ)": 39.2, "r²SCAN-D4": 34.2, "LC-ωPBE-D3(BJ)": 40.9, "ωB97M-V in C-PCM": 31.1}, "energy_without_thermal_terms_by_ωB97M-V_kJ_per_mol": -32.7, "centre": "Ge2", "centre's_charge": 0.53, "centre's_neighbours": [{"atoms": "Ge2–Si4", "group": "SiH₃, which leaves", "length_ang": 2.395, "bond_order": 0.97, "charge": 0.43}, {"atoms": "Ge2–F1", "group": "F", "length_ang": 1.866, "bond_order": 0.51, "charge": -0.65, "hydrogen_bonds_accepted": 0, "angle_from_the_leaving_atom": 101}, {"atoms": "Ge2–Si3", "group": "SiH₃", "length_ang": 2.396, "bond_order": 0.97, "charge": 0.43, "angle_from_the_leaving_atom": 120}, {"atoms": "Ge2–O6", "group": "O(O)", "length_ang": 3.459, "bond_order": 0, "charge": -0.61, "hydrogen_bonds_accepted": 2, "angle_from_the_leaving_atom": 78}, {"atoms": "Ge2–H10", "group": "H", "length_ang": 1.539, "bond_order": 0.94, "charge": -0.08, "angle_from_the_leaving_atom": 116}]}, {"point": "intermediate 1", "what": "an adduct", "molecules": "GeSi₂H₈O₂F⁻ + 3 H₂O", "free_energy_at_25_C_kJ_per_mol": {"ωB97M-V": 28.3, "PBE0-D3(BJ)": 34.2, "r²SCAN-D4": 26.6, "LC-ωPBE-D3(BJ)": 35.1, "ωB97M-V in C-PCM": 22.9}, "energy_without_thermal_terms_by_ωB97M-V_kJ_per_mol": -43.9, "centre": "Ge2", "centre's_charge": 0.53, "centre's_neighbours": [{"atoms": "Ge2–Si4", "group": "SiH₃, which leaves", "length_ang": 2.394, "bond_order": 0.97, "charge": 0.43}, {"atoms": "Ge2–F1", "group": "F", "length_ang": 1.909, "bond_order": 0.45, "charge": -0.68, "hydrogen_bonds_accepted": 0, "angle_from_the_leaving_atom": 95}, {"atoms": "Ge2–Si3", "group": "SiH₃", "length_ang": 2.392, "bond_order": 0.97, "charge": 0.43, "angle_from_the_leaving_atom": 121}, {"atoms": "Ge2–O5", "group": "OH(O)", "length_ang": 2.324, "bond_order": 0.23, "charge": -0.43, "hydrogen_bonds_accepted": 0, "angle_from_the_leaving_atom": 87}, {"atoms": "Ge2–H10", "group": "H", "length_ang": 1.542, "bond_order": 0.93, "charge": -0.09, "angle_from_the_leaving_atom": 119}]}, {"point": "saddle 1", "what": "Between the two ends of its descents, Si4–O6 forms and Ge2–O5 breaks.", "unstable_mode_per_cm": "15i", "that_mode_mostly_changes": ["Si4–O6"], "free_energy_at_25_C_kJ_per_mol": {"ωB97M-V": 32.1, "PBE0-D3(BJ)": 37.8, "r²SCAN-D4": 30.7, "LC-ωPBE-D3(BJ)": 39.3, "ωB97M-V in C-PCM": 24.3}, "energy_without_thermal_terms_by_ωB97M-V_kJ_per_mol": -44.4, "centre": "Ge2", "centre's_charge": 0.53, "centre's_neighbours": [{"atoms": "Ge2–Si4", "group": "SiH₃, which leaves", "length_ang": 2.397, "bond_order": 0.96, "charge": 0.45}, {"atoms": "Ge2–F1", "group": "F", "length_ang": 1.896, "bond_order": 0.47, "charge": -0.67, "hydrogen_bonds_accepted": 0, "angle_from_the_leaving_atom": 98}, {"atoms": "Ge2–Si3", "group": "SiH₃", "length_ang": 2.393, "bond_order": 0.97, "charge": 0.43, "angle_from_the_leaving_atom": 122}, {"atoms": "Ge2–O5", "group": "OH(O)", "length_ang": 2.374, "bond_order": 0.2, "charge": -0.43, "hydrogen_bonds_accepted": 0, "angle_from_the_leaving_atom": 83}, {"atoms": "Ge2–H10", "group": "H", "length_ang": 1.544, "bond_order": 0.93, "charge": -0.1, "angle_from_the_leaving_atom": 118}], "other_changing_bonds": [{"atoms": "Si4–O6", "length_ang": 2.746, "bond_order": 0.07}]}, {"point": "intermediate 2", "what": "an intermediate with the bond whole", "molecules": "GeSi₂H₈O₂F⁻ + 3 H₂O", "free_energy_at_25_C_kJ_per_mol": {"ωB97M-V": 17.2, "PBE0-D3(BJ)": 16.3, "r²SCAN-D4": 10.5, "LC-ωPBE-D3(BJ)": 29.0, "ωB97M-V in C-PCM": 3.8}, "energy_without_thermal_terms_by_ωB97M-V_kJ_per_mol": -59.5, "centre": "Ge2", "centre's_charge": 0.41, "centre's_neighbours": [{"atoms": "Ge2–Si4", "group": "SiH₃(O), which leaves", "length_ang": 2.382, "bond_order": 0.9, "charge": 0.65}, {"atoms": "Ge2–F1", "group": "F", "length_ang": 1.884, "bond_order": 0.49, "charge": -0.6, "hydrogen_bonds_accepted": 1, "angle_from_the_leaving_atom": 124}, {"atoms": "Ge2–Si3", "group": "SiH₃", "length_ang": 2.408, "bond_order": 0.98, "charge": 0.41, "angle_from_the_leaving_atom": 114}, {"atoms": "Ge2–H10", "group": "H", "length_ang": 1.553, "bond_order": 0.94, "charge": -0.1, "angle_from_the_leaving_atom": 110}]}, {"point": "saddle 2", "what": "Between the two ends of its descents, Ge2–O5 forms, Ge2–Si4 breaks, O5–O6 breaks and H21 moves from O8 to O6.", "unstable_mode_per_cm": "322i", "that_mode_mostly_changes": ["O5–O6", "Ge2–O5"], "free_energy_at_25_C_kJ_per_mol": {"ωB97M-V": 36.3, "PBE0-D3(BJ)": 34.0, "r²SCAN-D4": 6.5, "LC-ωPBE-D3(BJ)": 71.8, "ωB97M-V in C-PCM": 22.9}, "energy_without_thermal_terms_by_ωB97M-V_kJ_per_mol": -36.1, "centre": "Ge2", "centre's_charge": 0.33, "centre's_neighbours": [{"atoms": "Ge2–Si4", "group": "SiH₃(O), which leaves", "length_ang": 2.787, "bond_order": 0.39, "charge": 0.84}, {"atoms": "Ge2–F1", "group": "F", "length_ang": 1.899, "bond_order": 0.51, "charge": -0.61, "hydrogen_bonds_accepted": 1, "angle_from_the_leaving_atom": 111}, {"atoms": "Ge2–Si3", "group": "SiH₃", "length_ang": 2.434, "bond_order": 0.98, "charge": 0.36, "angle_from_the_leaving_atom": 129}, {"atoms": "Ge2–O5", "group": "O(O)(Si)", "length_ang": 2.599, "bond_order": 0.16, "charge": -0.58, "hydrogen_bonds_accepted": 0, "angle_from_the_leaving_atom": 37}, {"atoms": "Ge2–H10", "group": "H", "length_ang": 1.588, "bond_order": 0.91, "charge": -0.15, "angle_from_the_leaving_atom": 116}], "other_changing_bonds": [{"atoms": "O5–O6", "length_ang": 1.587, "bond_order": 0.86}]}, {"point": "the products' complex", "molecules": "GeSi₂H₈O₂F⁻ + 3 H₂O", "free_energy_at_25_C_kJ_per_mol": {"ωB97M-V": -453.0, "PBE0-D3(BJ)": -426.7, "r²SCAN-D4": -444.3, "LC-ωPBE-D3(BJ)": -441.1, "ωB97M-V in C-PCM": -462.1}, "energy_without_thermal_terms_by_ωB97M-V_kJ_per_mol": -533.1, "centre": "Ge2", "centre's_charge": 1.02, "centre's_neighbours": [{"atoms": "Ge2–Si4", "group": "SiH₃(O), which leaves", "length_ang": 3.22, "bond_order": 0, "charge": 1.0}, {"atoms": "Ge2–F1", "group": "F", "length_ang": 2.066, "bond_order": 0.32, "charge": -0.68, "hydrogen_bonds_accepted": 1}, {"atoms": "Ge2–Si3", "group": "SiH₃", "length_ang": 2.388, "bond_order": 0.94, "charge": 0.41}, {"atoms": "Ge2–O5", "group": "OH", "length_ang": 1.835, "bond_order": 0.7, "charge": -0.85, "hydrogen_bonds_accepted": 1}, {"atoms": "Ge2–O6", "group": "O(Si)", "length_ang": 1.949, "bond_order": 0.51, "charge": -1.0, "hydrogen_bonds_accepted": 1}, {"atoms": "Ge2–H10", "group": "H", "length_ang": 1.535, "bond_order": 0.9, "charge": -0.12}]}], "barrier": {"at_25_C_kJ_per_mol": {"ωB97M-V": 41.3, "PBE0-D3(BJ)": 39.2, "r²SCAN-D4": 34.2, "LC-ωPBE-D3(BJ)": 71.8, "ωB97M-V in C-PCM": 34.3}, "range_over_the_methods_kJ_per_mol": 37.6, "that_range_as_percent_of_ωB97M-V's_barrier": 91, "by_ωB97M-V_it_runs": "from intermediate 3, a side well that is reached more easily than that top, to saddle 2", "its_parts_by_ωB97M-V_kJ_per_mol": {"energy_in_a_vacuum": 20.6, "the_continuum": 23.3, "zero_point_energy": -3.7, "thermal_enthalpy": -2.3, "minus_T_times_entropy": 3.3}, "the_same_rise_by_the_structures'_B3LYP-D4_kJ_per_mol": 28.8}, "rates": [{"celsius": 25, "barrier_by_ωB97M-V_kJ_per_mol": 41.3, "log10_of_the_rate_per_second_with_1_mol_per_L_of_etchant": {"ωB97M-V": 5.6, "PBE0-D3(BJ)": 5.9, "r²SCAN-D4": 6.8, "LC-ωPBE-D3(BJ)": 0.2, "ωB97M-V in C-PCM": 6.8}, "log10_of_the_dilute_rate_constant_from_the_separate_reactants_by_ωB97M-V_L_per_mol_s": 6.4}, {"celsius": 80, "barrier_by_ωB97M-V_kJ_per_mol": 47.7, "log10_of_the_rate_per_second_with_1_mol_per_L_of_etchant": {"ωB97M-V": 5.8, "PBE0-D3(BJ)": 5.5, "r²SCAN-D4": 6.2, "LC-ωPBE-D3(BJ)": 0.6, "ωB97M-V in C-PCM": 6.7}}], "another_path": {"mechanism": "oxidation in several steps", "points": ["the reactants' complex", {"point": "saddle 3", "what": "Between the two ends of its descents, Ge2–O6 forms.", "unstable_mode_per_cm": "51i", "that_mode_mostly_changes": ["Ge2–O6"], "free_energy_at_25_C_kJ_per_mol": {"ωB97M-V": 35.0, "PBE0-D3(BJ)": 39.3, "r²SCAN-D4": 35.5, "LC-ωPBE-D3(BJ)": 37.8, "ωB97M-V in C-PCM": 36.4}, "energy_without_thermal_terms_by_ωB97M-V_kJ_per_mol": -29.9, "centre": "Ge2", "centre's_charge": 0.54, "centre's_neighbours": [{"atoms": "Ge2–Si4", "group": "SiH₃, which leaves", "length_ang": 2.396, "bond_order": 0.97, "charge": 0.44}, {"atoms": "Ge2–F1", "group": "F", "length_ang": 1.84, "bond_order": 0.56, "charge": -0.62, "hydrogen_bonds_accepted": 0, "angle_from_the_leaving_atom": 101}, {"atoms": "Ge2–Si3", "group": "SiH₃", "length_ang": 2.396, "bond_order": 0.97, "charge": 0.44, "angle_from_the_leaving_atom": 120}, {"atoms": "Ge2–O6", "group": "O(O)", "length_ang": 3.487, "bond_order": 0, "charge": -0.54, "hydrogen_bonds_accepted": 3, "angle_from_the_leaving_atom": 80}, {"atoms": "Ge2–H10", "group": "H", "length_ang": 1.544, "bond_order": 0.94, "charge": -0.09, "angle_from_the_leaving_atom": 115}]}, {"point": "intermediate 3", "what": "an adduct", "molecules": "GeSi₂H₈O₂F⁻ + 3 H₂O", "free_energy_at_25_C_kJ_per_mol": {"ωB97M-V": -5.0, "PBE0-D3(BJ)": 3.1, "r²SCAN-D4": -4.8, "LC-ωPBE-D3(BJ)": 1.3, "ωB97M-V in C-PCM": -11.4}, "energy_without_thermal_terms_by_ωB97M-V_kJ_per_mol": -80.0, "centre": "Ge2", "centre's_charge": 0.51, "centre's_neighbours": [{"atoms": "Ge2–Si4", "group": "SiH₃, which leaves", "length_ang": 2.391, "bond_order": 0.96, "charge": 0.41}, {"atoms": "Ge2–F1", "group": "F", "length_ang": 2.101, "bond_order": 0.28, "charge": -0.69, "hydrogen_bonds_accepted": 1, "angle_from_the_leaving_atom": 85}, {"atoms": "Ge2–Si3", "group": "SiH₃", "length_ang": 2.388, "bond_order": 0.97, "charge": 0.43, "angle_from_the_leaving_atom": 119}, {"atoms": "Ge2–O5", "group": "O(O)", "length_ang": 2.016, "bond_order": 0.46, "charge": -0.53, "hydrogen_bonds_accepted": 1, "angle_from_the_leaving_atom": 98}, {"atoms": "Ge2–H10", "group": "H", "length_ang": 1.541, "bond_order": 0.92, "charge": -0.1, "angle_from_the_leaving_atom": 121}]}, {"point": "saddle 4", "what": "Between the two ends of its descents, Si4–O5 forms and Ge2–O5 breaks.", "unstable_mode_per_cm": "71i", "that_mode_mostly_changes": ["Si4–O5", "Ge2–O5"], "free_energy_at_25_C_kJ_per_mol": {"ωB97M-V": 30.4, "PBE0-D3(BJ)": 33.3, "r²SCAN-D4": 27.2, "LC-ωPBE-D3(BJ)": 38.9, "ωB97M-V in C-PCM": 21.3}, "energy_without_thermal_terms_by_ωB97M-V_kJ_per_mol": -48.2, "centre": "Ge2", "centre's_charge": 0.49, "centre's_neighbours": [{"atoms": "Ge2–Si4", "group": "SiH₃(O), which leaves", "length_ang": 2.374, "bond_order": 0.92, "charge": 0.54}, {"atoms": "Ge2–F1", "group": "F", "length_ang": 1.861, "bond_order": 0.52, "charge": -0.64, "hydrogen_bonds_accepted": 0, "angle_from_the_leaving_atom": 112}, {"atoms": "Ge2–Si3", "group": "SiH₃", "length_ang": 2.402, "bond_order": 0.97, "charge": 0.41, "angle_from_the_leaving_atom": 116}, {"atoms": "Ge2–O5", "group": "O(O)(Si)", "length_ang": 2.661, "bond_order": 0.13, "charge": -0.56, "hydrogen_bonds_accepted": 1, "angle_from_the_leaving_atom": 49}, {"atoms": "Ge2–H10", "group": "H", "length_ang": 1.548, "bond_order": 0.94, "charge": -0.1, "angle_from_the_leaving_atom": 115}], "other_changing_bonds": [{"atoms": "Si4–O5", "length_ang": 2.103, "bond_order": 0.24}]}, "intermediate 2", "saddle 2", "the products' complex"], "barrier_at_25_C_kJ_per_mol": {"ωB97M-V": 41.3, "PBE0-D3(BJ)": 39.3, "r²SCAN-D4": 35.5, "LC-ωPBE-D3(BJ)": 71.8, "ωB97M-V in C-PCM": 37.7}}, "other_minima": [{"point": "intermediate 4", "what": "an intermediate with the bond broken and nothing in its place", "molecules": "GeSiH₄F⁻ + SiH₄O₂ + 3 H₂O", "free_energy_at_25_C_kJ_per_mol": {"ωB97M-V": -3.3, "PBE0-D3(BJ)": 8.7, "r²SCAN-D4": 2.5, "LC-ωPBE-D3(BJ)": 28.5, "ωB97M-V in C-PCM": -14.8}, "energy_without_thermal_terms_by_ωB97M-V_kJ_per_mol": -75.8, "centre": "Ge2", "centre's_charge": 0.05, "centre's_neighbours": [{"atoms": "Ge2–Si4", "group": "SiH₃(O), which leaves", "length_ang": 4.467, "bond_order": 0, "charge": 1.01}, {"atoms": "Ge2–F1", "group": "F", "length_ang": 1.95, "bond_order": 0.48, "charge": -0.62, "hydrogen_bonds_accepted": 1, "angle_from_the_leaving_atom": 68}, {"atoms": "Ge2–Si3", "group": "SiH₃", "length_ang": 2.469, "bond_order": 1.0, "charge": 0.33, "angle_from_the_leaving_atom": 150}, {"atoms": "Ge2–H10", "group": "H", "length_ang": 1.607, "bond_order": 0.94, "charge": -0.15, "angle_from_the_leaving_atom": 111}]}], "ways_into_side_wells": [{"from": "intermediate 2", "to": "intermediate 4", "point": "saddle 5", "what": "Between the two ends of its descents, Ge2–Si4 breaks.", "unstable_mode_per_cm": "66i", "that_mode_mostly_changes": ["Ge2–Si4"], "free_energy_at_25_C_kJ_per_mol": {"ωB97M-V": 29.7, "PBE0-D3(BJ)": 37.3, "r²SCAN-D4": 23.0, "LC-ωPBE-D3(BJ)": 63.1, "ωB97M-V in C-PCM": 16.7}, "energy_without_thermal_terms_by_ωB97M-V_kJ_per_mol": -45.8, "centre": "Ge2", "centre's_charge": 0.2, "centre's_neighbours": [{"atoms": "Ge2–Si4", "group": "SiH₃(O), which leaves", "length_ang": 3.004, "bond_order": 0.27, "charge": 0.89}, {"atoms": "Ge2–F1", "group": "F", "length_ang": 1.928, "bond_order": 0.49, "charge": -0.62, "hydrogen_bonds_accepted": 1, "angle_from_the_leaving_atom": 105}, {"atoms": "Ge2–Si3", "group": "SiH₃", "length_ang": 2.452, "bond_order": 0.99, "charge": 0.33, "angle_from_the_leaving_atom": 129}, {"atoms": "Ge2–H10", "group": "H", "length_ang": 1.601, "bond_order": 0.92, "charge": -0.16, "angle_from_the_leaving_atom": 127}]}], "net_reaction": {"about": "That bond's reaction with the neutral reagent, between separate molecules in the continuum with no explicit water, each at 1 mol/L but for water, which is pure. The path's own products may differ from these, as by taking up water. Against eight measured equilibria, ωB97M-V's net reactions are 28 kJ/mol (109%) too favourable for the four in which HF replaces a borate's OH, and 6 (47%) off on average for the rest.", "smiles": "OO + [F][GeH]([SiH3])[SiH3] >> O + [F][GeH]([SiH3])[O][SiH3]", "free_energy_at_25_C_kJ_per_mol": {"ωB97M-V": -444.0, "PBE0-D3(BJ)": -422.8, "r²SCAN-D4": -435.0, "LC-ωPBE-D3(BJ)": -437.9, "CCSD(T)": -451.8, "ωB97M-V in C-PCM": -442.8}, "energy_without_thermal_terms_by_ωB97M-V_kJ_per_mol": -460.0}, "other_saddles_or_held_points": {"about": "These are the structures' own B3LYP-D4 energies, with no thermal terms, above the reactants' complex. None is on the paths above.", "list": [{"between": ["the reactants' complex", "intermediate 2"], "is_a_saddle": true, "energy_kJ_per_mol": 6.1, "changing_bonds_ang": ["Si–O 2.56"]}]}, "starts_in_the_search": 8778, "doubts": ["Some of these results are doubtful; see the notes after them."], "series": ["Ge(SiH₃)–SiH₃, with H or F on the centre, in which what changes is the number of F groups on the centre", "GeH(SiH₃)F–SiH₃ with each etchant"], "structures_ang": {"the separate cluster": ["F 0.596 1.262 1.835", "Ge -0.312 0.714 0.346", "Si 1.343 0.809 -1.389", "Si -1.182 -1.435 0.966", "H -1.403 1.798 0.210", "H 0.710 0.418 -2.673", "H 1.881 2.188 -1.490", "H 2.442 -0.135 -1.065", "H -2.054 -1.297 2.159", "H -0.053 -2.347 1.273", "H -1.967 -1.975 -0.172"], "the reactants' complex": ["F -0.142 2.420 2.585", "Ge -0.217 1.292 1.100", "Si -2.596 1.251 0.821", "Si 1.145 2.474 -0.471", "O 0.208 -1.670 -0.656", "O -0.069 -0.275 -0.976", "O -1.539 -2.276 1.227", "O 1.149 -2.678 -2.910", "O 2.615 -1.460 0.441", "H 0.411 0.043 1.738", "H -3.076 2.654 0.708", "H -2.983 0.510 -0.405", "H -3.236 0.624 2.005", "H 1.472 3.822 0.067", "H 0.407 2.642 -1.747", "H 2.408 1.738 -0.724", "H -0.897 -0.320 -1.484", "H -0.863 -2.039 0.520", "H -1.277 -1.749 1.996", "H 2.069 -2.381 -2.961", "H 0.801 -2.288 -2.051", "H 1.697 -1.538 0.040", "H 2.513 -0.796 1.138"], "held point 1": ["F -3.673 -2.424 0.096", "Ge -2.015 -1.569 0.140", "Si -1.174 -2.350 2.243", "Si -2.674 0.720 -0.105", "O 0.341 -0.564 0.134", "O 0.835 -0.106 -1.163", "O 3.509 2.513 -0.865", "O 0.709 2.501 -1.055", "O 3.416 -0.296 -0.874", "H -1.394 -2.222 -1.107", "H -0.511 -1.238 2.970", "H -0.193 -3.444 2.032", "H -2.298 -2.862 3.069", "H -2.321 1.224 -1.455", "H -1.993 1.548 0.920", "H -4.144 0.834 0.081", "H 0.485 0.197 0.724", "H 2.537 2.638 -0.959", "H 3.598 1.533 -0.840", "H 0.701 1.489 -1.135", "H 0.294 2.824 -1.868", "H 3.564 -0.686 0.000", "H 2.402 -0.263 -0.983"], "intermediate 1": ["F -3.475 -1.712 0.152", "Ge -1.677 -1.097 0.334", "Si -0.777 -2.521 -1.365", "Si -2.172 1.197 -0.136", "O 0.528 -0.432 0.640", "O 0.909 0.327 -0.549", "O 1.840 2.605 0.295", "O 3.017 -0.953 -1.401", "O 0.907 1.458 2.588", "H -1.526 -1.534 1.806", "H 0.624 -2.922 -1.081", "H -0.823 -1.835 -2.682", "H -1.610 -3.750 -1.463", "H -2.039 1.477 -1.589", "H -1.316 2.138 0.626", "H -3.590 1.453 0.240", "H 0.612 0.215 1.391", "H 2.805 2.572 0.221", "H 1.509 1.718 -0.079", "H 2.186 -0.473 -1.073", "H 2.715 -1.850 -1.607", "H 0.067 1.871 2.840", "H 1.283 2.049 1.889"], "saddle 1": ["F -3.498 -1.488 0.378", "Ge -1.656 -1.037 0.415", "Si -0.853 -2.726 -1.077", "Si -1.867 1.253 -0.262", "O 0.654 -0.496 0.509", "O 0.769 0.530 -0.522", "O 1.841 2.614 0.612", "O 2.461 -0.503 -2.227", "O 1.137 1.028 2.726", "H -1.459 -1.337 1.917", "H 0.122 -3.608 -0.383", "H -0.177 -2.111 -2.248", "H -1.975 -3.566 -1.573", "H -1.606 1.498 -1.701", "H -1.139 2.207 0.605", "H -3.320 1.563 -0.069", "H 0.808 -0.004 1.360", "H 2.794 2.592 0.439", "H 1.458 1.811 0.118", "H 1.794 -0.115 -1.571", "H 1.974 -1.204 -2.683", "H 1.433 1.755 2.122", "H 0.306 1.344 3.113"], "intermediate 2": ["F -1.256 1.657 -0.464", "Ge -0.776 1.292 1.320", "Si -2.961 1.194 2.327", "Si 0.683 -0.481 1.957", "O 1.051 -1.278 0.350", "O -0.090 -1.973 -0.219", "O 2.908 -0.624 -1.474", "O -0.894 -0.362 -2.216", "O 1.429 0.125 -3.630", "H -0.124 2.661 1.655", "H -2.874 0.753 3.744", "H -3.648 2.513 2.287", "H -3.795 0.214 1.582", "H 2.161 -0.261 2.045", "H 0.390 0.366 3.279", "H 0.044 -1.709 2.514", "H -0.368 -1.374 -0.969", "H 3.463 -1.409 -1.595", "H 2.226 -0.888 -0.798", "H -0.101 -0.158 -2.769", "H -1.046 0.442 -1.675", "H 2.033 -0.182 -2.905", "H 1.544 -0.518 -4.346"], "saddle 2": ["F -0.550 -2.098 -0.835", "Ge -0.081 -0.727 -2.062", "Si -2.318 0.163 -2.418", "Si 2.208 0.618 -1.214", "O 0.879 0.711 -0.122", "O 1.209 1.476 1.229", "O -0.953 -1.482 1.780", "O -1.484 1.273 1.790", "O 1.627 -0.911 2.500", "H 0.095 -1.691 -3.312", "H -2.794 0.890 -1.207", "H -3.355 -0.862 -2.740", "H -2.313 1.148 -3.539", "H 2.920 -0.682 -1.373", "H 3.190 1.444 -0.434", "H 2.163 1.326 -2.527", "H 1.459 0.686 1.777", "H -0.843 -1.708 0.830", "H -1.248 -0.543 1.783", "H -1.679 1.607 2.678", "H -0.528 1.476 1.644", "H 0.699 -1.204 2.306", "H 1.697 -0.909 3.467"], "the products' complex": ["F -1.212 2.346 -0.516", "Ge -0.813 0.366 -0.083", "Si -1.781 -0.028 -2.230", "Si 0.690 -2.470 -0.352", "O 0.969 0.802 -0.036", "O -0.367 -1.470 0.394", "O 1.028 3.567 -1.020", "O 1.925 0.379 2.540", "O -0.108 -1.538 3.094", "H -1.563 0.592 1.238", "H -3.148 0.554 -2.267", "H -1.876 -1.475 -2.552", "H -0.949 0.639 -3.264", "H 2.026 -2.453 0.304", "H 0.878 -2.089 -1.779", "H 0.183 -3.868 -0.308", "H 1.129 1.710 -0.360", "H 1.179 3.579 -1.977", "H 0.099 3.237 -0.909", "H 1.636 0.566 1.617", "H 1.257 -0.266 2.857", "H -0.286 -1.542 2.118", "H -0.897 -1.139 3.490"], "saddle 3": ["F -2.499 1.914 1.967", "Ge -1.325 1.096 0.810", "Si -1.592 2.366 -1.203", "Si -2.065 -1.181 0.914", "O 2.315 0.688 -0.402", "O 1.571 -0.555 -0.211", "O 1.566 -1.009 2.383", "O -0.427 -0.510 -1.882", "O 3.196 -2.418 -1.117", "H 0.017 1.375 1.521", "H -2.591 1.734 -2.097", "H -2.086 3.718 -0.823", "H -0.295 2.521 -1.904", "H -2.523 -1.450 2.303", "H -0.984 -2.129 0.564", "H -3.212 -1.359 -0.011", "H 0.377 -0.522 -1.267", "H 1.557 -0.824 1.392", "H 0.967 -0.345 2.754", "H 1.803 1.328 0.122", "H -0.122 -0.073 -2.688", "H 3.761 -2.665 -0.371", "H 2.590 -1.699 -0.754"], "intermediate 3": ["F -1.446 -0.677 -1.700", "Ge -0.705 0.446 -0.086", "Si -2.345 2.078 -0.673", "Si 1.367 0.394 -1.278", "O -0.023 1.332 1.592", "O 0.633 2.583 1.252", "O 1.817 -0.492 2.340", "O 1.318 -2.931 0.983", "O -0.524 -3.068 -1.168", "H -1.122 -0.728 0.822", "H -2.101 2.573 -2.053", "H -3.704 1.475 -0.633", "H -2.331 3.247 0.248", "H 1.230 1.207 -2.516", "H 1.703 -0.995 -1.683", "H 2.508 0.938 -0.495", "H -0.016 3.246 1.545", "H 2.684 -0.176 2.045", "H 1.184 0.237 2.103", "H 1.406 -2.036 1.376", "H 0.658 -2.861 0.260", "H -1.275 -3.608 -0.879", "H -0.917 -2.185 -1.401"], "saddle 4": ["F 0.783 -2.605 -2.932", "Ge 0.450 -1.215 -1.741", "Si 0.418 -2.358 0.371", "Si 2.017 0.556 -1.955", "O 0.668 1.094 -0.435", "O -0.393 1.992 -0.860", "O -1.978 0.520 2.585", "O -2.597 0.568 -0.081", "O 0.655 1.021 2.177", "H -0.995 -0.862 -2.168", "H 0.185 -3.814 0.170", "H 1.718 -2.189 1.071", "H -0.660 -1.825 1.243", "H 2.954 0.015 -3.040", "H 3.003 0.642 -0.841", "H 1.601 1.820 -2.621", "H -1.209 1.482 -0.621", "H -2.382 1.279 3.032", "H 0.698 1.085 1.170", "H -2.429 0.496 0.893", "H -2.458 -0.327 -0.428", "H 0.966 1.878 2.504", "H -1.013 0.747 2.508"], "intermediate 4": ["F 0.171 -1.467 -1.359", "Ge -1.046 -0.010 -1.806", "Si -3.062 -1.317 -1.236", "Si 3.030 1.458 -0.721", "O 2.234 1.392 0.772", "O 2.759 0.243 1.497", "O -1.356 -0.282 2.365", "O -0.523 1.948 0.977", "O 0.848 -1.502 1.213", "H -1.116 -0.434 -3.355", "H -3.110 -2.740 -1.704", "H -4.307 -0.677 -1.769", "H -3.285 -1.398 0.245", "H 2.770 0.225 -1.493", "H 4.483 1.631 -0.495", "H 2.429 2.650 -1.356", "H 2.006 -0.435 1.391", "H -2.144 -0.616 1.908", "H -1.140 0.569 1.907", "H 0.445 1.803 1.029", "H -0.740 1.619 0.076", "H 0.609 -1.520 0.254", "H 0.046 -1.139 1.660"], "saddle 5": ["F -0.975 -1.911 -0.896", "Ge -0.437 -0.587 -2.190", "Si -2.532 0.683 -2.084", "Si 2.327 0.231 -1.343", "O 1.122 0.577 -0.165", "O 1.683 1.078 1.124", "O -1.093 -1.287 1.716", "O -0.970 1.519 1.926", "O 1.574 -1.338 2.264", "H -0.843 -1.494 -3.445", "H -3.789 -0.129 -2.102", "H -2.642 1.642 -3.228", "H -2.615 1.522 -0.850", "H 2.593 -1.202 -1.617", "H 3.541 0.708 -0.611", "H 2.298 1.036 -2.587", "H 1.743 0.219 1.635", "H -1.087 -1.489 0.753", "H -1.166 -0.308 1.775", "H -1.031 1.814 2.847", "H -0.007 1.519 1.722", "H 0.591 -1.415 2.134", "H 1.712 -1.388 3.222"]}, "notes_on_the_results": {"doubts": ["For saddle 1: the surface is so flat that the vibrations don't confirm it as a saddle."]}, "run_times": ["search by a learned potential (OrbMol-v2) plus a model of solvation, 5 runs (11 to 23 atoms): 16 to 1,369 s each on 16 vCPUs (AMD EPYC).", "convergence of saddles, with the descents to their ends, by B3LYP-D4 in C-PCM water, in PySCF, 7 runs (23 atoms): 411 to 1,161 s each on 8 vCPUs (AMD EPYC, Intel Xeon).", "relaxation of the lowest candidates by B3LYP-D4 in C-PCM water, in PySCF, 6 runs (23 atoms): 300 to 504 s each on 8 vCPUs (AMD EPYC, Intel Xeon).", "vibrations by B3LYP-D4 in C-PCM water, in PySCF, 12 runs (23 atoms): 483 to 1,167 s each on 16 vCPUs (AMD EPYC, Intel Xeon).", "def2-TZVPD single points in PySCF, in four functionals in SMD water, and in ωB97M-V also in C-PCM and a vacuum, 19 runs (3 to 23 atoms): 18 to 939 s each on 4 vCPUs (AMD EPYC, Intel Xeon).", "relaxation of the lowest candidates by B3LYP-D4 in C-PCM water, in PySCF, 6 runs (3 to 12 atoms): 17 to 150 s each on 4 vCPUs (AMD EPYC).", "vibrations by B3LYP-D4 in C-PCM water, in PySCF, 6 runs (3 to 12 atoms): 7 to 281 s each on 4 vCPUs (AMD EPYC).", "search by a learned potential (OrbMol-v2) plus a model of solvation, with no result as it stopped with an error: 42 s on 16 vCPUs (Intel Xeon).", "search by a learned potential (OrbMol-v2) plus a model of solvation, 2 runs (3 to 4 atoms): 10 to 60 s each on 4 vCPUs (AMD EPYC)."]}